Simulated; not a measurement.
{"material": "β-Al₀.₅Ga₁.₅O₃/β-AlGaO₃ on β-AlGaO₃(−201)", "family": "junctions of β-Ga₂O₃'s alloys", "design": {"substrate": "beta-AlGaO3", "face": "-201", "first": "beta-Al0.5Ga1.5O3", "second": "beta-AlGaO3"}, "junction": "β-Al₀.₅Ga₁.₅O₃/β-AlGaO₃ on β-AlGaO₃(−201)", "structure": "β-gallia", "substrate": "β-AlGaO₃", "face": "(−201)", "method": {"program": "dft", "version": "0.2.0 for most permittivities and relaxations of superlattices", "settings": "PAW at 520 eV. Each layer is relaxed in r²SCAN as a strained bulk crystal. Its band edges are those of a dielectric-dependent hybrid, which is PBE0 with its share of exact exchange set once to the inverse of the layer's electronic permittivity in r²SCAN. r²SCAN adds the shifts from a finer k-mesh and from spin–orbit coupling. The potentials at the atoms of an r²SCAN superlattice line up the two layers, whose middles are held while the interfaces relax, and the barriers are the mean of its two interfaces'."}, "check_against_measurements": {"summary": "The barrier for electrons was compared with 10 measured junctions of β-(Al,Ga)₂O₃ on β-Ga₂O₃ (Bhuiyan et al., 2020, 2021 and 2023; Wakabayashi et al., 2018), each a valence offset from photoemission plus measured gaps, with up to 52% Al, which was rounded to eighths. Its mean error was 0.07 eV in a value and 0.12 eV in a change between two junctions, but nine of the ten come from one laboratory and are uncertain by 0.15 to 0.2 eV, and four are on (100), which isn't offered here since its calculated value depends by up to 0.2 eV on where the alloy's cell is cut. The barrier for holes, on which the type of alignment rests, failed its check, and the face's effect, alloys with In or more Al, other substrates and the gaps are unchecked.", "properties": {"barrier for electrons": {"bar": "met", "least_change_taken_as_resolved": "0.2 eV"}}, "failed": {"barrier for holes": "an error in a change of 0.133 eV, against a bar of 0.06 and 0.125 for predicting no change"}}, "warnings": "An alloy is one small ordered cell, the interfaces are undoped, and the atoms don't vibrate. Whether a layer could be grown, or would relax its strain, separate or take another structure, is untested.", "definitions": "The barrier for electrons is the second layer's conduction edge less the first's, and that for holes is the first's valence edge less the second's. Of the four methods, the last is the result, and the only one that the check against measurements speaks of. The substrate only sets the lattice in the plane. Strain is positive under tension, against a lattice that in an alloy is interpolated linearly between calculated ones.", "barriers_from_the_first_layer_into_the_second_eV": {"r²SCAN": {"electrons": 0.469, "holes": 0.033}, "HSE06": {"electrons": 0.448, "holes": 0.049}, "dielectric-dependent hybrid": {"electrons": 0.518, "holes": 0.167}, "that hybrid with spin–orbit coupling": {"electrons": 0.518, "holes": 0.167}}, "calculated_alignment": "straddling (type I)", "layers": [{"material": "β-Al₀.₅Ga₁.₅O₃", "is_an_ordered_model_of_an_alloy": true, "strains_along_the_cell_vectors_in_the_plane_percent": [-0.93, -1.1], "principal_strains_in_the_plane_percent": [-1.1, -0.93], "strain_along_the_growth_percent": 0.69, "mean_bonds_A": {"Al–O": 1.931, "Ga–O": 1.98, "Ga–O in tetrahedra": 1.838}, "electronic_permittivity_r2scan": 3.54, "share_of_exact_exchange": 0.282, "orbitals_of_the_edges_r2scan": {"valence": {"O 2p": 0.984, "Ga 4p": 0.005, "Ga 3d": 0.006}, "conduction": {"O 2s": 0.309, "O 2p": 0.047, "Al 3s": 0.072, "Ga 4s": 0.556, "Ga 4p": 0.015}}, "gap_eV": {"r²SCAN": 3.449, "HSE06": 4.585, "dielectric-dependent hybrid": 5.649, "that hybrid with spin–orbit coupling": 5.65}, "structure_before_relaxing_A": {"symbols": ["O", "O", "O", "O", "O", "O", "O", "O", "O", "O", "O", "O", "Al", "Ga", "Al", "Ga", "Ga", "Ga", "Ga", "Ga"], "cell": [[14.462054, 0.0, 0.0], [0.0, 2.974, 0.0], [3.419199, 0.0, 4.680512]], "positions": [[3.243902, 0.0, 1.015671], [10.474929, 1.487, 1.015671], [12.828039, 0.0, 1.029713], [5.597012, 1.487, 1.029713], [8.079267, 0.0, 1.240336], [15.310294, 1.487, 1.240336], [9.801987, 0.0, 3.440177], [2.57096, 1.487, 3.440177], [5.053215, 0.0, 3.6508], [12.284242, 1.487, 3.6508], [14.637352, 0.0, 3.664841], [7.406325, 1.487, 3.664841], [4.937614, 0.0, 0.028083], [12.168641, 1.487, 0.028083], [12.94364, 0.0, 4.652429], [5.712613, 1.487, 4.652429], [14.476861, 0.0, 1.801997], [7.245834, 1.487, 1.801997], [3.404393, 0.0, 2.878515], [10.63542, 1.487, 2.878515]]}, "structure_after_relaxing_A": {"symbols": ["O", "O", "O", "O", "O", "O", "O", "O", "O", "O", "O", "O", "Al", "Ga", "Al", "Ga", "Ga", "Ga", "Ga", "Ga"], "cell": [[14.462054, 0.0, 0.0], [0.0, 2.974, 0.0], [3.381268, 0.0, 4.684174]], "positions": [[3.298631, 0.0, 0.985789], [10.410129, 1.487, 1.012055], [12.788517, -0.0, 1.066974], [5.590598, 1.487, 0.973589], [8.098521, 0.0, 1.207611], [15.313456, 1.487, 1.236079], [9.744802, 0.0, 3.476563], [2.529867, 1.487, 3.448095], [5.054805, 0.0, 3.6172], [12.252725, 1.487, 3.710585], [14.544692, 0.0, 3.698385], [7.433194, 1.487, 3.672119], [4.96417, 0.0, -0.00541], [12.146076, 1.487, 0.023439], [12.879153, 0.0, 4.689584], [5.697247, 1.487, 4.660735], [14.439061, 0.0, 1.843633], [7.220453, 1.487, 1.811006], [3.404261, 0.0, 2.840541], [10.622869, 1.487, 2.873168]]}}, {"material": "β-AlGaO₃", "is_an_ordered_model_of_an_alloy": true, "strains_along_the_cell_vectors_in_the_plane_percent": [0.0, 0.0], "principal_strains_in_the_plane_percent": [0.0, 0.0], "strain_along_the_growth_percent": -0.14, "mean_bonds_A": {"Al–O": 1.932, "Ga–O in tetrahedra": 1.842}, "electronic_permittivity_r2scan": 3.34, "share_of_exact_exchange": 0.299, "orbitals_of_the_edges_r2scan": {"valence": {"O 2p": 0.981, "Ga 4p": 0.007}, "conduction": {"O 2s": 0.309, "O 2p": 0.058, "Al 3s": 0.198, "Ga 4s": 0.426, "Ga 4p": 0.007}}, "gap_eV": {"r²SCAN": 3.95, "HSE06": 5.083, "dielectric-dependent hybrid": 6.335, "that hybrid with spin–orbit coupling": 6.335}, "structure_before_relaxing_A": {"symbols": ["O", "O", "O", "O", "O", "O", "O", "O", "O", "O", "O", "O", "Al", "Al", "Al", "Al", "Ga", "Ga", "Ga", "Ga"], "cell": [[14.462054, 0.0, 0.0], [0.0, 2.974, 0.0], [3.370981, 0.0, 4.613706]], "positions": [[3.233438, 0.0, 1.001174], [10.464465, 1.487, 1.001174], [12.817431, 0.0, 1.015015], [5.586404, 1.487, 1.015015], [8.066489, 0.0, 1.222632], [15.297516, 1.487, 1.222632], [9.766546, 0.0, 3.391074], [2.535519, 1.487, 3.391074], [5.015604, 0.0, 3.598691], [12.246631, 1.487, 3.598691], [14.599597, 0.0, 3.612532], [7.36857, 1.487, 3.612532], [4.937324, 0.0, 0.027682], [12.168351, 1.487, 0.027682], [12.895711, 0.0, 4.586024], [5.664684, 1.487, 4.586024], [14.458297, 0.0, 1.776277], [7.22727, 1.487, 1.776277], [3.374738, 0.0, 2.837429], [10.605765, 1.487, 2.837429]]}, "structure_after_relaxing_A": {"symbols": ["O", "O", "O", "O", "O", "O", "O", "O", "O", "O", "O", "O", "Al", "Al", "Al", "Al", "Ga", "Ga", "Ga", "Ga"], "cell": [[14.462054, 0.0, 0.0], [0.0, 2.974, 0.0], [3.391193, 0.0, 4.607455]], "positions": [[3.250216, -0.0, 0.974133], [10.481243, 1.487, 0.974133], [12.80004, -0.0, 0.975283], [5.569013, 1.487, 0.975283], [8.118379, -0.0, 1.18213], [15.349406, 1.487, 1.18213], [9.734869, 0.0, 3.425325], [2.503841, 1.487, 3.425325], [5.053207, -0.0, 3.632172], [12.284234, 1.487, 3.632172], [14.603032, -0.0, 3.633322], [7.372004, 1.487, 3.633322], [4.919969, -0.0, 0.009762], [12.150996, 1.487, 0.009762], [12.933278, -0.0, 4.597693], [5.702251, 1.487, 4.597693], [14.450998, -0.0, 1.769082], [7.21997, 1.487, 1.769082], [3.40225, -0.0, 2.838372], [10.633277, 1.487, 2.838372]]}}], "superlattice": {"thicknesses_A": {"β-Al₀.₅Ga₁.₅O₃": 14.1, "β-AlGaO₃": 13.8}, "atoms_held": [1, 4, 7, 10, 13, 16, 19, 22, 25, 28, 31, 34, 37, 40, 43, 46, 49, 52, 55, 58, 61, 64, 67, 70, 73, 76, 79, 82, 85, 88, 91, 94, 97, 100, 103, 106, 109, 112, 115, 118], "structure_before_relaxing_A": {"symbols": ["O", "O", "O", "O", "O", "O", "O", "O", "O", "O", "O", "O", "O", "O", "O", "O", "O", "O", "O", "O", "O", "O", "O", "O", "O", "O", "O", "O", "O", "O", "O", "O", "O", "O", "O", "O", "Al", "Al", "Al", "Ga", "Ga", "Ga", "Al", "Al", "Al", "Ga", "Ga", "Ga", "Ga", "Ga", "Ga", "Ga", "Ga", "Ga", "Ga", "Ga", "Ga", "Ga", "Ga", "Ga", "O", "O", "O", "O", "O", "O", "O", "O", "O", "O", "O", "O", "O", "O", "O", "O", "O", "O", "O", "O", "O", "O", "O", "O", "O", "O", "O", "O", "O", "O", "O", "O", "O", "O", "O", "O", "Al", "Al", "Al", "Al", "Al", "Al", "Al", "Al", "Al", "Al", "Al", "Al", "Ga", "Ga", "Ga", "Ga", "Ga", "Ga", "Ga", "Ga", "Ga", "Ga", "Ga", "Ga"], "cell": [[14.462054, 0.0, 0.0], [0.0, 2.974, 0.0], [5.855329, 0.0, 27.874887]], "positions": [[3.298631, 0.0, 0.985789], [6.679899, 0.0, 5.669963], [10.061167, 0.0, 10.354137], [10.410129, 1.487, 1.012055], [13.791397, 1.487, 5.696229], [2.710611, 1.487, 10.380403], [12.788517, 0.0, 1.066974], [1.707731, 0.0, 5.751148], [5.088999, 0.0, 10.435322], [5.590598, 1.487, 0.973589], [8.971866, 1.487, 5.657763], [12.353134, 1.487, 10.341937], [8.098521, 0.0, 1.207611], [11.479789, 0.0, 5.891785], [14.861057, 0.0, 10.575959], [0.851402, 1.487, 1.236079], [4.23267, 1.487, 5.920253], [7.613938, 1.487, 10.604427], [9.744802, 0.0, 3.476563], [13.12607, 0.0, 8.160737], [16.507338, 0.0, 12.844911], [2.529867, 1.487, 3.448095], [5.911135, 1.487, 8.132269], [9.292403, 1.487, 12.816443], [5.054805, 0.0, 3.6172], [8.436073, 0.0, 8.301374], [11.817341, 0.0, 12.985548], [12.252725, 1.487, 3.710585], [15.633993, 1.487, 8.394759], [4.553207, 1.487, 13.078933], [14.544692, 0.0, 3.698385], [3.463906, 0.0, 8.382559], [6.845174, 0.0, 13.066733], [7.433194, 1.487, 3.672119], [10.814462, 1.487, 8.356293], [14.19573, 1.487, 13.040467], [10.819499, 0.0, 27.869477], [8.345438, 0.0, 4.678764], [11.726706, 0.0, 9.362938], [12.146076, 1.487, 0.023439], [1.06529, 1.487, 4.707613], [4.446558, 1.487, 9.391787], [12.879153, 0.0, 4.689584], [16.260421, 0.0, 9.373758], [5.179635, 0.0, 14.057932], [5.697247, 1.487, 4.660735], [9.078515, 1.487, 9.344909], [12.459783, 1.487, 14.029083], [14.439061, 0.0, 1.843633], [3.358275, 0.0, 6.527807], [6.739543, 0.0, 11.211981], [7.220453, 1.487, 1.811006], [10.601721, 1.487, 6.49518], [13.982989, 1.487, 11.179354], [3.404261, 0.0, 2.840541], [6.785529, 0.0, 7.524715], [10.166797, 0.0, 12.208889], [10.622869, 1.487, 2.873168], [14.004137, 1.487, 7.557342], [2.923351, 1.487, 12.241516], [13.39402, 0.0, 15.026655], [16.785213, 0.0, 19.63411], [5.714352, 0.0, 24.241565], [6.162993, 1.487, 15.026655], [9.554186, 1.487, 19.63411], [12.945379, 1.487, 24.241565], [8.48179, 0.0, 15.027805], [11.872983, 0.0, 19.63526], [15.264176, 0.0, 24.242715], [15.712817, 1.487, 15.027805], [4.641956, 1.487, 19.63526], [8.033149, 1.487, 24.242715], [3.800129, 0.0, 15.234652], [7.191322, 0.0, 19.842107], [10.582515, 0.0, 24.449562], [11.031156, 1.487, 15.234652], [14.422349, 1.487, 19.842107], [17.813542, 1.487, 24.449562], [5.416619, 0.0, 17.477847], [8.807812, 0.0, 22.085302], [12.199005, 0.0, 26.692757], [12.647645, 1.487, 17.477847], [16.038838, 1.487, 22.085302], [19.430031, 1.487, 26.692757], [15.197011, 0.0, 17.684694], [18.588204, 0.0, 22.292149], [7.517343, 0.0, 26.899604], [7.965984, 1.487, 17.684694], [11.357177, 1.487, 22.292149], [14.74837, 1.487, 26.899604], [10.284782, 0.0, 17.685844], [13.675975, 0.0, 22.293299], [17.067168, 0.0, 26.900754], [17.515808, 1.487, 17.685844], [6.444947, 1.487, 22.293299], [9.83614, 1.487, 26.900754], [15.063773, 0.0, 14.062284], [3.992912, 0.0, 18.669739], [7.384105, 0.0, 23.277194], [7.832746, 1.487, 14.062284], [11.223939, 1.487, 18.669739], [14.615132, 1.487, 23.277194], [8.615028, 0.0, 18.650215], [12.006221, 0.0, 23.25767], [15.397414, 0.0, 27.865125], [15.846055, 1.487, 18.650215], [19.237248, 1.487, 23.25767], [8.166387, 1.487, 27.865125], [10.132748, 0.0, 15.821604], [13.523941, 0.0, 20.429059], [16.915134, 0.0, 25.036514], [17.363774, 1.487, 15.821604], [6.292913, 1.487, 20.429059], [9.684106, 1.487, 25.036514], [13.546054, 0.0, 16.890894], [16.937247, 0.0, 21.498349], [5.866386, 0.0, 26.105804], [6.315027, 1.487, 16.890894], [9.70622, 1.487, 21.498349], [13.097413, 1.487, 26.105804]]}, "structure_after_relaxing_A": {"symbols": ["O", "O", "O", "O", "O", "O", "O", "O", "O", "O", "O", "O", "O", "O", "O", "O", "O", "O", "O", "O", "O", "O", "O", "O", "O", "O", "O", "O", "O", "O", "O", "O", "O", "O", "O", "O", "Al", "Al", "Al", "Ga", "Ga", "Ga", "Al", "Al", "Al", "Ga", "Ga", "Ga", "Ga", "Ga", "Ga", "Ga", "Ga", "Ga", "Ga", "Ga", "Ga", "Ga", "Ga", "Ga", "O", "O", "O", "O", "O", "O", "O", "O", "O", "O", "O", "O", "O", "O", "O", "O", "O", "O", "O", "O", "O", "O", "O", "O", "O", "O", "O", "O", "O", "O", "O", "O", "O", "O", "O", "O", "Al", "Al", "Al", "Al", "Al", "Al", "Al", "Al", "Al", "Al", "Al", "Al", "Ga", "Ga", "Ga", "Ga", "Ga", "Ga", "Ga", "Ga", "Ga", "Ga", "Ga", "Ga"], "cell": [[14.462054, 0.0, 0.0], [0.0, 2.974, 0.0], [5.855329, 0.0, 27.874887]], "positions": [[3.250287, -0.0, 0.984112], [6.679899, 0.0, 5.669963], [10.05486, -0.0, 10.364385], [10.413064, 1.487, 1.0229], [13.791397, 1.487, 5.696229], [2.712124, 1.487, 10.377955], [12.808589, -0.0, 1.07804], [1.707731, 0.0, 5.751148], [5.089608, -0.0, 10.43805], [5.563176, 1.487, 0.996618], [8.971866, 1.487, 5.657763], [12.353443, 1.487, 10.336104], [8.085126, -0.0, 1.210387], [11.479789, 0.0, 5.891785], [14.863646, 0.0, 10.575164], [0.903583, 1.487, 1.219806], [4.23267, 1.487, 5.920253], [7.608031, 1.487, 10.595649], [9.742212, -0.0, 3.477358], [13.12607, 0.0, 8.160737], [16.520732, 0.0, 12.842135], [2.535773, 1.487, 3.456873], [5.911135, 1.487, 8.132269], [9.240222, 1.487, 12.832716], [5.054196, 0.0, 3.614472], [8.436073, 0.0, 8.301374], [11.797269, 0.0, 12.974482], [12.252416, 1.487, 3.716418], [15.633993, 1.487, 8.394759], [4.580628, 1.487, 13.055904], [14.550998, 0.0, 3.688136], [3.463906, 0.0, 8.382559], [6.893517, 0.0, 13.06841], [7.431681, 1.487, 3.674567], [10.814462, 1.487, 8.356293], [14.192794, 1.487, 13.029622], [10.781498, -0.0, 27.900096], [8.345438, 0.0, 4.678764], [11.724256, -0.0, 9.365122], [12.151893, 1.487, 0.035746], [1.06529, 1.487, 4.707613], [4.4483, 1.487, 9.391107], [12.881602, 0.0, 4.6874], [16.260421, 0.0, 9.373758], [5.217635, 0.0, 14.027312], [5.695505, 1.487, 4.661415], [9.078515, 1.487, 9.344909], [12.453966, 1.487, 14.016776], [14.476816, 0.0, 1.825981], [3.358275, 0.0, 6.527807], [6.742661, 0.0, 11.212699], [7.207814, 1.487, 1.816987], [10.601721, 1.487, 6.49518], [13.98129, 1.487, 11.169086], [3.401143, -0.0, 2.839822], [6.785529, 0.0, 7.524715], [10.129042, -0.0, 12.226541], [10.624569, 1.487, 2.883436], [14.004137, 1.487, 7.557342], [2.935991, 1.487, 12.235535], [13.444867, 0.0, 15.029159], [16.785213, 0.0, 19.63411], [5.719109, 0.0, 24.232904], [6.160133, 1.487, 15.01563], [9.554186, 1.487, 19.63411], [12.943211, 1.487, 24.243846], [8.464971, 0.0, 15.013046], [11.872983, 0.0, 19.63526], [15.262388, 0.0, 24.240347], [15.741337, 1.487, 15.004631], [4.641956, 1.487, 19.63526], [8.031763, 1.487, 24.24928], [3.813649, 0.0, 15.232706], [7.191322, 0.0, 19.842107], [10.578629, -0.0, 24.449141], [10.979266, 1.487, 15.250545], [14.422349, 1.487, 19.842107], [17.816985, 1.487, 24.456401], [5.420504, 0.0, 17.478268], [8.807812, 0.0, 22.085302], [12.185484, -0.0, 26.694703], [12.644203, 1.487, 17.471008], [16.038838, 1.487, 22.085302], [19.481921, 1.487, 26.676864], [15.198799, -0.0, 17.687061], [18.588204, 0.0, 22.292149], [7.534162, -0.0, 26.914363], [7.967371, 1.487, 17.678129], [11.357177, 1.487, 22.292149], [14.71985, 1.487, 26.922778], [10.280025, -0.0, 17.694505], [13.675975, 0.0, 22.293299], [17.01632, -0.0, 26.89825], [17.517977, 1.487, 17.683563], [6.444947, 1.487, 22.293299], [9.839, 1.487, 26.911779], [15.102833, 0.0, 14.031532], [3.992912, 0.0, 18.669739], [7.386065, 0.0, 23.27436], [7.825186, 1.487, 14.048759], [11.223939, 1.487, 18.669739], [14.613222, 1.487, 23.277785], [8.613069, -0.0, 18.653049], [12.006221, 0.0, 23.25767], [15.358354, -0.0, 27.895877], [15.847966, 1.487, 18.649623], [19.237248, 1.487, 23.25767], [8.173948, 1.487, 27.87865], [10.094571, -0.0, 15.838631], [13.523941, 0.0, 20.429059], [16.910709, -0.0, 25.035686], [17.376597, 1.487, 15.816241], [6.292913, 1.487, 20.429059], [9.685545, 1.487, 25.047141], [13.550479, 0.0, 16.891723], [16.937247, 0.0, 21.498349], [5.904563, 0.0, 26.088778], [6.313588, 1.487, 16.880267], [9.70622, 1.487, 21.498349], [13.08459, 1.487, 26.111168]]}}, "run_times": ["r²SCAN relaxation of a strained layer in the DFT code (20 atoms): 34 s on 16 vCPUs (AMD EPYC).", "r²SCAN bands and permittivity of a strained layer in the DFT code (20 atoms): 46 s on 16 vCPUs (AMD EPYC).", "r²SCAN, HSE06, dielectric-dependent hybrid and spin–orbit levels of a strained layer in the DFT code (20 atoms): 30 s on 16 vCPUs (AMD EPYC).", "r²SCAN relaxation of a strained layer in the DFT code (20 atoms): 27 s on 16 vCPUs (Intel Xeon).", "r²SCAN bands and permittivity of a strained layer in the DFT code (20 atoms): 112 s on 16 vCPUs (AMD EPYC).", "r²SCAN, HSE06, dielectric-dependent hybrid and spin–orbit levels of a strained layer in the DFT code (20 atoms): 102 s on 16 vCPUs (AMD EPYC).", "r²SCAN relaxation of the superlattice (120 atoms): 40 s on 16 vCPUs (Intel Xeon)."]}